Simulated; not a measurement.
{"formula": "K2Sc2NpSe6", "space_group": "C2/m", "property": "Mössbauer parameters", "of": {"nucleus": "237Np"}, "method": {"name": "r²SCAN+rVV10", "program": "dft", "known_error": "In our tests its isomer shifts missed 6 measured ones by 6 mm/s on average, of a range of 92."}, "notes": ["The parameters are for atoms at rest. They are calculated with harder PAW data than usual. Velocities are for the γ ray of 59.54 keV. The coupling is eQVzz, for the ground level's tabulated quadrupole moment Q of +3886 mb (Stone, IAEA, INDC(NDS)-0833, 2021).", "The isomer shift is against NpAl₂, from the density at the nucleus by a straight line that is fitted to the measured shifts of 6 sites. So few sites, of which only one is in a metal, make the known error itself unsure. The one of Np(VI) was missed by 16 mm/s when it was left out of the fit. We haven't compared this nucleus's calculated couplings with measured ones.", "Spin–orbit coupling is left out, which can move the gradients at and beside Np. In our tests it moved some heavy elements' by next to nothing, and Bi's in Bi₂Se₃ by over half.", "The gradients are those of the magnetic state, whose order, uneven filling of the orbitals or slight distortion can give a site a gradient or an asymmetry that the structure's symmetry forbids.", "The remaining notes are on the crystal's structure and ground state.", "A partly filled 5f shell has several states in r²SCAN, and a calculation can end in one that is up to 0.1 eV per atom above the lowest, with another gap and another ranking of the magnetic orders.", "The ground state's moments on neptunium are the spins alone, without the orbital moments that spin–orbit coupling brings. The real moments on neptunium, and their order, may be quite different, or they may vanish.", "r²SCAN puts the filled 5f levels of neptunium too high and the empty ones too low, so the real gap may be much wider than r²SCAN's.", "With spin–orbit coupling a gap in r²SCAN+rVV10 is usually too narrow, so it needn't be nearer the real one than the gap without.", "r²SCAN+rVV10 can choose the wrong magnetic order, or give one to a crystal that really has none."], "caution": "The crystal's structure or ground state is in some doubt; see the notes after the results.", "values": {"sites": {"Np": {"isomer_shift_mm_per_s": -2, "quadrupole_coupling_mm_per_s": null}}}, "structure": {"cell": {"a": 6.885, "b": 11.993, "c": 8.014, "beta": 106.52}, "sites": [["K", "4g", 0, 0.1649, 0], ["Sc", "4h", 0, 0.333, 0.5], ["Np", "2c", 0, 0, 0.5], ["Se", "4i", 0.279, 0, 0.3019], ["Se", "8j", 0.2367, 0.1711, 0.6978]], "relaxed_in": "r²SCAN+rVV10", "starting_structure": "a calculated one from the Alexandria database"}, "ground_state": {"method": "r²SCAN+rVV10", "program": "dft", "energy_above_hull_meV_per_atom": 8, "magnetic_order": "antiferromagnetic"}, "notes_on_the_results": {"notes": ["At Np the calculation gives a quadrupole coupling eQVzz of +20.90 mm/s, from Vzz = +10.7 at 56° to its shortest bond (to Se) and η = 0.08, with Vzz in 10²¹ V/m².", "No quadrupole coupling is given as a value, since the f shell may be partly filled, and this calculation can't be relied on for which of its orbitals are filled.", "No hyperfine field is given, since at Np it usually comes mostly from the 5f electrons' orbital moment, which needs spin–orbit coupling.", "The remaining notes are on the crystal's structure and ground state.", "The ground state's band edges weren't searched for again with spin–orbit coupling, so its gap with that may be too wide."]}, "run_times": {"this_property": ["r²SCAN+rVV10 single point with electric field gradients (22 atoms, 60 k-points, spin-polarised, 800 eV cutoff): 6.3 min on 16 vCPUs (AMD EPYC)."]}}